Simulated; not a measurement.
{"formula": "BaZnO2", "space_group": "P3_121", "property": "point defect", "of": {"defect": "Mn on Zn's site"}, "method": {"name": "HSE06 supercell at one k-point, with the atoms held where r²SCAN left them after a search in PBEsol, and corrected for its size", "program": "VASP 6.6.1, with our DFT code for the band gap and the permittivities, and pydefect 0.10.1 for the correction", "known_error": "Twelve levels of V to Ni in five semiconductors, none an oxide or halide, lay 0.2 eV too near the valence band on average and up to 0.75."}, "notes": ["Charges from +3 to −1 were calculated, in a supercell of 72 atoms whose images lie 10.2 Å apart. There, at one mean-value k-point, away from Γ, VASP relaxed 26 defect structures with PBEsol, and then, with r²SCAN, the best at each charge that the defect held. A relaxation stops, often at its first step in the second functional, once it is predicted to gain under 4 meV more in the first or 8 meV in the second, and that gain is counted. One that runs out of steps may have up to 50 meV left. The size correction (after Kumagai and Oba) uses a static permittivity of 13.2 to 14.4 by axis.", "Where Mn has a partly filled d or f shell, its levels are less sure, since its structures and spins are r²SCAN's, and a hybrid too can misplace such a shell.", "Only the nearest neighbours are listed, so longer bonds may be left out.", "The remaining notes are on the crystal's structure and ground state.", "The gap in r²SCAN is typically 20 to 30% too narrow, by our tests."], "caution": "Some of these results are doubtful; see the notes after them.", "values": {"host_band_gap_eV": 3.94, "stable_charges": [3, 2, 1, 0], "transition_levels": [{"charges": "+3/+2", "above_valence_band_eV": 0.46, "below_conduction_band_eV": 3.48}, {"charges": "+2/+1", "above_valence_band_eV": 0.79, "below_conduction_band_eV": 3.15}, {"charges": "+1/0", "above_valence_band_eV": 1.88, "below_conduction_band_eV": 2.05}]}, "structure": {"cell": {"a": 5.88, "c": 6.729}, "sites": [["Ba", "3a", 0.3458, 0, "1/3"], ["Zn", "3b", 0.4162, 0, "5/6"], ["O", "6c", 0.1269, 0.7035, 0.9592]], "relaxed_in": "r²SCAN", "starting_structure": "a measured one from the Crystallography Open Database"}, "ground_state": {"method": "r²SCAN", "program": "our DFT code", "energy_above_hull_meV_per_atom": 0, "magnetic_order": "none"}, "notes_on_the_results": {"notes": ["VASP then ran HSE06 on four of the defect's structures and on the perfect cell, with the atoms held. Those are the states that were stable in r²SCAN or might become so, and the hybrid hasn't tested any other charge. The valence-band top is the perfect cell's highest level, moved by r²SCAN's step from its k-point to the true top, and the gap of 3.9 eV is HSE06's by our DFT code.", "As the Fermi level rises through the gap, the defect's charge goes from +3 to +2, then +1, then 0. (+3/+2) lies 0.46 eV above the valence-band top and 3.48 eV below the conduction-band bottom. (+2/+1) lies 0.79 eV above the valence-band top and 3.15 eV below the conduction-band bottom. (+1/0) lies 1.88 eV above the valence-band top and 2.05 eV below the conduction-band bottom. No negative state was found to be stable in the gap.", "Counting from the valence-band top, the study from r²SCAN's energies, in the same gap, has (+3/+2) at 0.95 eV; (+2/+1) at 1.34 eV; (+1/0) at 2.18 eV.", "At a charge of +3, with two unpaired electrons and 93% of the atoms' spin on one Mn, it has 4 O at 1.69 to 1.73 Å, where Zn had 4 O at 1.92 to 2.02 Å. At a charge of +2, with three unpaired electrons and 94% of the atoms' spin on one Mn, it has 4 O at 1.79 Å, where Zn had 4 O at 1.92 to 2.02 Å. At a charge of +1, with four unpaired electrons and 95% of the atoms' spin on one Mn, it has 4 O at 1.84 to 1.94 Å, where Zn had 4 O at 1.92 to 2.02 Å. At a charge of 0, with five unpaired electrons and 94% of the atoms' spin on one Mn, it has 4 O at 1.94 to 2.07 Å, where Zn had 4 O at 1.92 to 2.02 Å.", "At a charge of +3, HSE06 leaves a force of 0.8 eV/Å, net of any in the perfect cell, on an atom, so that state might gain up to some tenths of an eV by relaxing.", "HSE06 often makes so wide a gap too narrow, by a few tenths of an eV or, in the widest, by over 2 eV, so levels may lie further from one edge or both than is given, and one just inside the true gap may be missed."]}, "run_times": {"this_property": ["Our DFT code, r²SCAN single point (12 atoms, 4×4×4 k-mesh): 11 s on 4 vCPUs (Intel Xeon Platinum 8488C).", "Our DFT code, HSE06 single point with band energies (12 atoms, 4×4×4 k-mesh, bands at 1 k-point): 26 s on 16 vCPUs (AMD EPYC).", "Our DFT code, r²SCAN single point with band energies (12 atoms, 5×5×5 k-mesh, bands at 4 k-points): 8 s on 4 vCPUs (AMD EPYC 9R45).", "Our DFT code, r²SCAN DFPT Γ-point phonons, permittivity and Born charges with their ground state (12 atoms, 100 k-points, 100-point k-mesh for the density and further k-points of its own for the field's response): 86 s on 4 vCPUs (AMD EPYC 9R45).", "pydefect, finite-size charge corrections, 29 runs: 2 to 3 s each on 4 vCPUs, summing to 65 s.", "Its runs, timed or not, include those on the perfect crystal, and the semilocal search for the defect's structures."]}}